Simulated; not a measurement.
{"formula": "InGaSb2", "space_group": "I-42d", "property": "infrared spectrum", "method": {"name": "r²SCAN+rVV10, from the harmonic vibrations at Γ and the Born charges, with the response to a field in r²SCAN", "program": "dft", "known_error": "In our tests of r²SCAN on 200 measured infrared and Raman lines of 41 crystals, half of the frequencies were within 1.6% and nine in ten within 7%, soft ones worst, but no intensity was compared with a measurement."}, "notes": ["By symmetry, the optical modes are A1 + 3B1, seen in Raman spectra alone; 3B2 + 6E, seen in both Raman and infrared spectra; and 2A2, seen in neither.", "The lines are at their harmonic, transverse frequencies. Stability away from Γ wasn't calculated. Only some are described one by one, mostly the strongest. Intensities are areas, averaged over directions and for a mole of the formula as it's written. A relative one has the largest as 100. Brackets give the direction of the field that is absorbed. Only the main shares of the kinetic energy are given. A line with no motion named may still stretch bonds.", "The remaining notes are on the crystal's structure and ground state.", "The ground state's two gaps alone don't show whether spin–orbit coupling has inverted the bands.", "With spin–orbit coupling a gap in r²SCAN+rVV10 is usually too narrow, unless the bands are inverted, so it needn't be nearer the real one than the gap without."], "caution": "Some of these results are doubtful; see the notes after them.", "structure": {"cell": {"a": 6.322, "c": 12.562}, "sites": [["In", "4a", 0, 0, 0], ["Ga", "4b", 0, 0, 0.5], ["Sb", "8d", 0.2729, 0.25, 0.125]], "relaxed_in": "r²SCAN+rVV10", "starting_structure": "a calculated one from the Alexandria database"}, "values": {"infrared_active_lines": 9, "strongest_line_cm-1": null}, "ground_state": {"method": "r²SCAN+rVV10", "program": "dft", "energy_above_hull_meV_per_atom": 5, "magnetic_order": "none"}, "notes_on_the_results": {"notes": ["In r²SCAN+rVV10 the least direct gap is only 0.27 eV, which is too small for us to rely on the response to a field. So the spectrum's numbers are only as calculated, and none but the number of lines counts as a value.", "Of the other modes, the infrared spectrum allows those at 64 and 72 cm⁻¹, and forbids those at 63, 137, 137, 153, 171 and 208 cm⁻¹.", "The Born charges, as means over directions and each element's atoms, are 2.15 for In, 1.86 for Ga and −2.01 for Sb.", "The highest longitudinal wave lies at 224 cm⁻¹.", "Spin–orbit coupling more than halves the gap in r²SCAN+rVV10, so these values, which leave it out, may be far off.", "The remaining notes are on the crystal's structure and ground state.", "In r²SCAN+rVV10, a gap as narrow as this crystal's is often half the real one, or less."]}, "run_times": {"this_property": ["r²SCAN+rVV10 finite-difference Γ-point phonons with their ground state (8 atoms, 147 k-points): 8.8 min on 16 vCPUs (AMD EPYC).", "r²SCAN DFPT permittivity and Born charges with their ground state (8 atoms, 147 k-points, 2,400-point k-mesh for the field's response in a reduced basis): 6.5 min on 32 vCPUs (AMD EPYC).", "Together these used 5.8 vCPU-hours."]}}